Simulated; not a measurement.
{"formula": "KICl4", "space_group": "I4/mcm", "property": "refractive index and optical absorption", "method": {"name": "r²SCAN+rVV10 by independent particles, moved to HSE06's gap, without excitons, local fields, phonons or spin–orbit coupling", "program": "dft", "known_error": "In our tests on 54 crystals with direct gaps over 1.2 eV, it missed the refractive index measured below the gap by 3% on average, while Abbe numbers were about a quarter too high, and absorption near the edge was often only half the measured."}, "notes": ["Local fields, which are strong in a molecule or a molecular ion, would lower the index most along its bonds, and can halve the birefringence. If p, d or f levels of I form a band edge, spin–orbit coupling mixes them, which can brighten a weak or forbidden transition, though not one that parity forbids, and can shrink the spread between polarisations.", "The onsets share the error of HSE06's gap. In our tests on 150 semiconductors to which it gave 1 to 4 eV, HSE06 missed the measured gap by 0.3 eV on average, and was up to about 1 eV too narrow in ionic ones.", "Coordinates of k are in the reciprocal axes of the conventional cell.", "The remaining notes are on the crystal's structure and ground state.", "The gap of a halide in r²SCAN+rVV10 is typically 25 to 35% too narrow, by our tests.", "With spin–orbit coupling a gap in r²SCAN+rVV10 is usually too narrow, so it needn't be nearer the real one than the gap without."], "caution": "Some of these results are doubtful; see the notes after them.", "structure": {"cell": {"a": 7.444, "c": 13.288}, "sites": [["K", "4a", 0, 0, 0.25], ["I", "4d", 0, 0.5, 0], ["Cl", "16l", 0.1707, 0.6707, 0.133]], "relaxed_in": "r²SCAN+rVV10", "starting_structure": "a calculated one from the Alexandria database"}, "values": {"refractive_index_at_long_wavelengths": 2.02, "electronic_permittivity": 4.08, "refractive_index_at_589_nm": 2.14, "refractive_index_at_589_nm_by_polarisation": {"across c": 2.01, "along c": 2.36}, "birefringence_at_long_wavelengths": 0.286, "birefringence_at_589_nm": 0.346, "abbe_number": 11, "onset_of_direct_absorption_at_1_per_μm_eV": 3.53, "onset_above_band_gap_eV": 0.1, "onset_of_direct_absorption_at_10_per_μm_eV": 3.96, "direct_absorption_at_589_nm_per_μm": 0, "efficiency_of_an_ideal_solar_cell_0.5_μm_thick_by_direct_absorption_percent": 1.0}, "ground_state": {"method": "r²SCAN+rVV10", "program": "dft", "energy_above_hull_meV_per_atom": 0, "magnetic_order": "none"}, "notes_on_the_results": {"notes": ["Every transition is moved up by 0.83 eV, which makes the least direct gap 3.43 eV, as in HSE06. That is also its band gap.", "The transition across r²SCAN+rVV10's least direct gap, at the zone-boundary point k = (0, 0, 1), is forbidden or nearly so: its Kane energy 2|p|²/m is under 0.01 eV. The first transition at that point whose mean Kane energy is 1 eV or more lies 0.44 eV higher.", "Some polarisation reaches 1 per μm at 3.52 eV, and at 3.70 eV all of them do, a spread of 0.18 eV. By axis, it is first reached at 3.52 eV across c and 3.70 eV along c. In between, the strongest absorption falls back to 1.7 per μm, at 3.69 eV.", "Up to 10 eV, the mean ε₂, smoothed by 0.1 eV, has peaks of 10 at 4.2 eV and 3.0 at 9.8 eV.", "Spin–orbit coupling, which is left out, narrows the least direct gap by 0.12 eV, and may move the onsets by as much.", "The remaining notes are on the crystal's structure and ground state.", "The crystal's relaxation began in space group Ibam with 12 atoms in the primitive cell, and ended within 0.03 Å of the higher symmetry of space group I4/mcm.", "An estimate puts this formula's other structure higher. It rests on a stored DFT result in the DFT code's r²SCAN, shifted by a fit to the scale of the DFT code's r²SCAN+rVV10. Only the shift depends on a structure that a learned potential relaxed."]}, "run_times": {"this_property": ["HSE06 single point with band energies (12 atoms, 3×3×3 k-mesh, bands at 4 k-points): 20 s on 16 vCPUs (Intel Xeon).", "r²SCAN+rVV10 single point with independent-particle optics (12 atoms, 75 k-points, 119 bands, k·p interpolation between the k-points): 39 s on 4 vCPUs (Intel Xeon).", "r²SCAN+rVV10 single point with independent-particle optics (12 atoms, 75 k-points, 1 k-point for the optics, 28 empty bands): 28 s on 4 vCPUs (Intel Xeon).", "Together these used 9.8 vCPU-minutes."]}}